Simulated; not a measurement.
{"formula": "C10H20CaN2O8S2", "space_group": "P-1", "property": "large polarons", "method": {"name": "r²SCAN+rVV10, by Fröhlich's model and Feynman's solution of it, from the band masses, the Born charges and the vibrations at Γ, with the response to a field in r²SCAN", "program": "dft", "known_error": "In our tests on six simple semiconductors and halides, the electrons' coupling lay within 20% of the value that follows from measurements in five (listed by Devreese, arXiv:cond-mat/0004497) and was half of it in CuCl (whose measured phonon we took from memory), and holes, edges of d or f bands and compounds of Pb, Bi or Po weren't tested."}, "notes": ["Masses are in electron masses, at the polar phonons' energy from each band edge, and α is the Fröhlich coupling. The model leaves out short-range forces, which can trap a carrier whatever its α.", "Here k is in the reciprocal vectors of the cell that is given.", "The remaining notes are on the crystal's structure and ground state.", "The gap in r²SCAN+rVV10 is typically 20 to 30% too narrow, by our tests."], "values": {"electron_frohlich_coupling": 7.31, "electron_polaron_binding_meV": null, "electron_polaron_mass_m_e": null, "hole_frohlich_coupling": 9.87, "hole_polaron_binding_meV": null, "hole_polaron_mass_m_e": null, "mean_longitudinal_polar_phonon_meV": 41}, "structure": {"cell": {"a": 5.472, "b": 7.818, "c": 9.572, "alpha": 72.01, "beta": 84.53, "gamma": 91.06}, "sites": [["Ca", "1a", 0, 0, 0], ["C", "2i", 0.058, 0.5716, 0.1871], ["C", "2i", 0.2073, 0.598, 0.5902], ["C", "2i", 0.2098, 0.7804, 0.4721], ["C", "2i", 0.2825, 0.5694, 0.0859], ["C", "2i", 0.4556, 0.82, 0.3773], ["O", "2i", 0.0767, 0.2974, 0.8369], ["O", "2i", 0.2623, 0.9321, 0.8172], ["O", "2i", 0.3211, 0.0241, 0.1279], ["O", "2i", 0.3928, 0.1645, 0.3152], ["N", "2i", 0.0099, 0.4254, 0.3046], ["H", "2i", 0.0593, 0.7848, 0.4036], ["H", "2i", 0.1196, 0.3196, 0.3125], ["H", "2i", 0.1824, 0.8841, 0.5262], ["H", "2i", 0.2086, 0.4888, 0.5409], ["H", "2i", 0.2309, 0.5944, 0.9742], ["H", "2i", 0.3715, 0.5898, 0.6484], ["H", "2i", 0.371, 0.4422, 0.1211], ["H", "2i", 0.4122, 0.6797, 0.0812], ["H", "2i", 0.3961, 0.1782, 0.5545], ["H", "2i", 0.4954, 0.7239, 0.3171], ["S", "2i", 0.4772, 0.0355, 0.2413]], "relaxed_in": "r²SCAN+rVV10", "starting_structure": "a measured one from the Crystallography Open Database"}, "ground_state": {"method": "r²SCAN+rVV10", "program": "dft", "energy_above_hull_meV_per_atom": 114, "magnetic_order": "none"}, "notes_on_the_results": {"notes": ["ε∞ is 2.50 and ε₀ is 3.92, and 1/ε∞ − 1/ε₀, as a mean over directions, is 0.145. The longitudinal polar modes that screen most lie between 13 and 153 meV. One mean stands for them only roughly.", "Electrons, at a point near k = (0.33, −0.4, 0.08): the conductivity mass is 5.3, and α uses ⟨√m⟩² = 6.0. Summed over the polar modes, α is 7.31, and with a mean phonon of 41 meV the length √(ħ/2mω) is 3.9 Å. The polaron is bound by 348 meV, and its mass is 140. With the band's anisotropy, the coupling adds to the polaron's mass, to first order, as α = 8.77 would in a round band. By direction and band, the masses run from about 2.7 to 26 or more, so one mass stands for them only roughly. The polaron's binding and mass count as no value, since so strongly coupled a carrier may well trap itself and hop, which a large polaron's model doesn't describe.", "Holes, at the zone-boundary point k = (0, 0.5, 0): the conductivity mass is 15, and α uses ⟨√m⟩² = 11. Summed over the polar modes, α is 9.87, and with a mean phonon of 41 meV the length √(ħ/2mω) is 2.8 Å. The polaron is bound by 544 meV, and its mass is 2400. With the band's anisotropy, the coupling adds to the polaron's mass, to first order, as α = 12.91 would in a round band. By direction and band, the masses run from about 3.1 to 31 or more, so one mass stands for them only roughly. The polaron's binding and mass count as no value, since so strongly coupled a carrier may well trap itself and hop, which a large polaron's model doesn't describe. Many carriers would lie further from the edge than the band was followed, so the conductivity mass and the polaron's mass are rough.", "Each band within 0.12 eV of an edge is calculated out to 0.4 Å⁻¹ from it, and interpolated smoothly between the calculated directions. The conductivity mass is from the carriers' mean squared speed in those bands, by Boltzmann's weights. Their kT is set to two fifths of the phonons' energy, so that a parabolic band's current would be carried at that energy.", "For the coupling and the range of masses, a band is taken as a parabola in each direction, which understates α and the polaron's mass where it flattens further out. Where it doesn't reach the phonons' energy, the parabola is fitted where it comes nearest to that, and is rough. In the coupling, a split-off band counts by its Boltzmann factor at 300 K, or is left out if it's over 0.04 eV away and flat in some direction. A polaron's mass is the conductivity mass times the factor that Feynman's whole solution gives for the ellipsoid that best fits its band.", "The remaining notes are on the crystal's structure and ground state.", "Its volume ends 5% smaller than in the measured structure from which it began. The calculation leaves out thermal and zero-point expansion."]}, "run_times": {"this_property": ["r²SCAN+rVV10 finite-difference Γ-point phonons with their ground state (43 atoms, 30 k-points): 13 min on 16 vCPUs (Intel Xeon).", "r²SCAN DFPT permittivity and Born charges with their ground state (43 atoms, 30 k-points, further k-points of its own for the field's response): 28 s on 16 vCPUs (Intel Xeon).", "r²SCAN+rVV10 single point with band energies, 6 runs (43 atoms, 30 k-points): from 10 s (bands at 16 k-points) to 58 s (bands at 393 k-points) on 16 vCPUs (Intel Xeon), summing to 2.7 min.", "Together these used 4.3 vCPU-hours."]}}